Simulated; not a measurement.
{"formula": "Ta4GaC2", "space_group": "Cmcm", "property": "relaxed structure and formation energy", "method": {"name": "r²SCAN", "program": "dft", "known_error": "On alloys and other crystals with few anions or none in our tests, it missed measured formation enthalpies by 0.05 eV per atom and volumes by 1.5% on average. Its competing phases and elements may have used any of our builds. Put on one zero, their energies agreed within 0.13 meV per atom in nine of ten, but about one magnetic run in fifty ended in another state."}, "notes": ["A learned potential took the relaxation's first steps, and DFT finished it. No distortion of lower symmetry was looked for, except any that an order of spins or orbitals brings, so the crystal may be unstable against one.", "The values with spin–orbit coupling rest on a further run, with no atom moved. All the others leave it out.", "The hull is built from a list of measured and predicted phases of these elements, in the same method. Most of those were relaxed by a learned potential and then loosely by DFT, which in a few left the potential's cell as it was.", "In our tests the cohesive energies of 22 transition metals missed by 0.4 eV per atom on average, and a compound carries its elements' errors in proportion.", "The states at the Fermi level are averaged over about 0.1 eV.", "A label such as Ta1 counts that element's sites, in the structure's order.", "The formation energy is relative to bcc Ta, α-Ga and graphite.", "Our list of phases has no other structure of this formula, so none was compared."], "structure": {"cell": {"a": 3.275, "b": 10.547, "c": 11.104}, "sites": [["Ta", "4a", 0, 0, 0], ["Ta", "4c", 0, 0.4171, 0.25], ["Ta", "8f", 0, 0.2645, 0.6089], ["Ga", "4c", 0, 0.1047, 0.25], ["C", "8f", 0, 0.3633, 0.0614]], "relaxed_in": "r²SCAN", "before_relaxation": {"source": "a calculated one from the Alexandria database", "space_group": "Cmcm", "cell": {"a": 3.29, "b": 10.635, "c": 11.161}, "sites": [["Ta", "4a", 0, 0, 0], ["Ta", "4c", 0, 0.4175, 0.25], ["Ta", "8f", 0, 0.2631, 0.6085], ["Ga", "4c", 0, 0.1057, 0.25], ["C", "8f", 0, 0.3637, 0.0613]]}}, "values": {"formation_energy_eV_per_atom": -0.566, "energy_above_hull_meV_per_atom": 63, "cohesive_energy_eV_per_atom": 7.69, "band_gap_eV": 0.0, "states_at_fermi_level_per_eV_per_atom": 0.37, "unenhanced_sommerfeld_coefficient_mJ_per_K2_per_mol_of_atoms": 0.87, "density_g_per_cm3": 14.16, "volume_Å3_per_atom": 13.7, "magnetic_order": "none", "formation_energy_with_spin_orbit_eV_per_atom": -0.571, "band_gap_with_spin_orbit_eV": 0.0, "states_at_fermi_level_with_spin_orbit_per_eV_per_atom": 0.35, "dimensions_of_bonding": 3, "is_polar": false, "nearest_neighbours_Å": {"Ta–C": 2.16, "Ta–Ga": 2.57}, "neighbours": {"Ta1": "4 C at 2.29 Å, 2 Ga at 2.99 Å and 12 Ta at 3.04 to 3.34 Å", "Ta2": "2 C at 2.17 Å (150° apart), 2 Ga at 2.57 Å and 10 Ta (4 at 2.97, 2 at 3.27 and 4 at 3.34 Å) [1 more Ga at 3.29 Å]", "Ta3": "3 C (1 at 2.16 and 2 at 2.19 Å), 2 Ga at 2.65 Å and 10 Ta at 2.94 to 3.27 Å", "Ga": "8 Ta (2 at 2.57, 4 at 2.65 and 2 at 2.99 Å)", "C": "6 Ta at 2.16 to 2.29 Å [CTa₆ octahedron, angles 85 to 97°]"}, "shortest_distances_of_other_pairs_Å": {"Ga–Ga": 3.27}, "lowest_mixture_of_other_formulas": [{"formula": "Ta2GaC", "space_group": "P6_3/mmc", "share_of_atoms": 0.571, "formation_energy_eV_per_atom": -0.577, "structure_is_from": "the Materials Project"}, {"formula": "Ta2C", "space_group": "P-3m1", "share_of_atoms": 0.429, "formation_energy_eV_per_atom": -0.698, "structure_is_from": "the Materials Project"}], "energy_above_that_mixture_meV_per_atom": 63}, "notes_on_the_results": {"notes": ["Through its 4 C, Ta1 shares edges with 4 Ta, and corners with 12 Ta (Ta–C–Ta 92 to 176°). Through its 2 C, Ta2 shares corners with 10 Ta (Ta–C–Ta 86 to 166°). Through its 3 C, Ta3 shares edges with 3 Ta, and corners with 9 Ta (Ta–C–Ta 86 to 176°). That count leaves out Ga.", "No lower state came from starting with parallel or opposed spins."]}, "run_times": {"relaxation_and_ground_state": ["The learned potential PET-MAD, first guess at the structure, which DFT may not use (14 atoms): 20 s on 4 vCPUs (AMD EPYC).", "r²SCAN single point, 3 runs (spin-polarised): from 3 s (14 atoms, 80 k-points) to 3 s (28 atoms, 96 k-points, light settings) on one H100 GPU, summing to 9 s.", "r²SCAN single point, 5 runs: from 5 s (14 atoms, 192 k-points, spin-polarised, light settings) to 20 s (28 atoms, 96 k-points, spin-polarised, light settings) on 16 vCPUs, summing to 53 s.", "r²SCAN single point, 3 runs (light settings): from 9 s (14 atoms, 192 k-points) to 59 s (28 atoms, 96 k-points, spin-polarised) on 4 vCPUs, summing to 81 s.", "r²SCAN relaxation (14 atoms, 192 k-points, 6 steps): 12 s on 16 vCPUs (AMD EPYC).", "r²SCAN single point with band energies (14 atoms, 240 k-points, bands at 223 k-points): 15 s on 16 vCPUs (Intel Xeon).", "r²SCAN single point with density of states (14 atoms, 96 k-points, 768-point k-mesh for the density of states): 21 s on 4 vCPUs (Intel Xeon 6975P-C).", "r²SCAN+SOC single point with density of states (14 atoms, 96 k-points, 768-point k-mesh for the density of states): 3.6 min on 4 vCPUs (Intel Xeon Platinum 8124M).", "Together these used 44 vCPU-minutes and 9 s of an H100."]}}